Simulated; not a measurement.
{"formula": "V6CoGe", "space_group": "Pm-3", "property": "plasma frequency and Fermi velocity", "method": {"name": "r²SCAN", "program": "The DFT code and BoltzTraP2 26.3.1", "known_error": "In our tests on 28 metals, its plasma frequencies missed the measured ones by 13% in the median and were mostly too high, most of all in the magnets Fe and FeSn, at 1.7 and 2.6 times the measured."}, "notes": ["BoltzTraP2 interpolated the bands from 1160 irreducible k-points. The sums over the Fermi surface are at 300 K, without spin–orbit coupling, averaged over magnetic domains. The plasma frequency is Drude's, unscreened. All electrons are taken to have one mean free path λ, which isn't calculated. Correlations that make electrons heavier are left out.", "These are the figures of the magnetic order that is given, and can change much with that order.", "The remaining notes are on the crystal's structure and ground state.", "r²SCAN puts the magnetic metals Cr, Fe and Co too low in energy beside many of their compounds, so one that has been made can seem unstable, most of all where that element is among its competing phases.", "r²SCAN can give a metal moments that are too large, or that the real one lacks, and can choose the wrong order."], "caution": "The crystal's structure or ground state is in some doubt; see the notes after the results.", "structure": {"cell": {"a": 4.683}, "sites": [["V", "6f", 0.2432, 0, 0.5], ["Co", "1a", 0, 0, 0], ["Ge", "1b", 0.5, 0.5, 0.5]], "relaxed_in": "r²SCAN", "starting_structure": "a calculated one, made by putting other elements into a structure from the Materials Project or the Crystallography Open Database and relaxing it with the learned potential PET-OMat"}, "values": {"plasma_frequency_eV": 2.24, "rms_fermi_velocity_1e5_m_per_s": 1.38, "resistivity_times_mean_free_path_1e-16_ohm_m2": 15.4}, "ground_state": {"method": "r²SCAN", "program": "dft", "energy_above_hull_meV_per_atom": 39, "magnetic_order": "antiferromagnetic"}, "notes_on_the_results": {"notes": ["On their own k-mesh, these sums have 1.30 states per eV and atom at the Fermi level.", "The remaining notes are on the crystal's structure and ground state.", "In its magnetic order, a distortion strains the crystal by up to 0.3%, which is averaged out in the structure that is given."]}, "run_times": {"this_property": ["r²SCAN single point with band energies, 9 runs (16 atoms, 432 k-points, spin-polarised): from 50 s (bands at 80 k-points) to 1.7 min (bands at 387 k-points) on 16 vCPUs (AMD EPYC), summing to 11 min.", "BoltzTraP2, band interpolation and Boltzmann transport, 4 runs (16 atoms): from 6 s (22 bands, 80 irreducible k-points) to 13 s (24 bands, 1,160 irreducible k-points) on 4 vCPUs (AMD EPYC), summing to 32 s.", "Together these used 3.0 vCPU-hours."]}}